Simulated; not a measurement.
{"formula": "CsYCoCl6", "space_group": "C2", "property": "Bader charges", "method": {"name": "r²SCAN+U+rVV10 (U = 2.3 eV on Co), with Bader's analysis of the density", "program": "our DFT code", "known_error": "In our tests on over 100 crystals, our DFT code's and VASP's mean charges of an element differed by 0.01 e in the median, and by about 0.3 e at most, in perchlorates, where our DFT code's match a calculation with all the electrons."}, "notes": ["A Bader charge is not an oxidation state: in a salt it's usually smaller, and in an alloy it also counts how the atoms share the space.", "Our own script averages the atoms' charges, and gives any maximum of the density on a bond between two like atoms of a non-metal or metalloid to those atoms.", "The remaining notes are on the crystal's structure and ground state.", "The crystal's structure is within 0.1 Å of space group P312.", "In our tests on five chlorides and bromides, the gap in r²SCAN with a U was up to 1.5 eV too narrow.", "r²SCAN+U+rVV10 can choose the wrong magnetic order, or give one to a crystal that really has none.", "With a U, an order of the d orbitals can distort a crystal far more than it really does."], "caution": "The crystal's structure or ground state is in some doubt; see the notes after the results.", "structure": {"cell": {"a": 6.581, "b": 11.46, "c": 7.728, "beta": 90.01}, "sites": [["Cs", "2a", 0, 0, 0], ["Y", "2b", 0, 0.6661, 0.5], ["Co", "2b", 0, 0.3335, 0.5], ["Cl", "4c", 0.1253, 0.4902, 0.3084], ["Cl", "4c", 0.1679, 0.1889, 0.3123], ["Cl", "4c", 0.1978, 0.8207, 0.3117]], "relaxed_in": "r²SCAN+U+rVV10 (U = 2.3 eV on Co)", "starting_structure": "a calculated one from the Alexandria database"}, "values": {"mean_charges_e": {"Cs": 0.9, "Y": 2.19, "Co": 1.29, "Cl": -0.73}, "mean_basin_volumes_Å3": {"Cs": 38.9, "Y": 13.9, "Co": 10.7, "Cl": 32.8}}, "ground_state": {"method": "r²SCAN+U+rVV10", "program": "our DFT code", "energy_above_hull_meV_per_atom": 53, "magnetic_order": "ferromagnetic", "kind_of_order_is_decided_in_this_method": false}, "notes_on_the_results": {"notes": ["The basins leave out 11% of the cell, where the density is under 0.001 electrons per bohr³.", "The remaining notes are on the crystal's structure and ground state.", "The crystal's relaxation began in space group P312 with 9 atoms in the primitive cell, and didn't keep that symmetry.", "The magnetic order is undecided, since the lowest states are too close to rank with confidence."]}, "run_times": {"this_property": ["Our DFT code, r²SCAN+U+rVV10 single point with Bader charges (9 atoms, 180 k-points, spin-polarised): 24 s on 16 vCPUs (AMD EPYC)."]}}